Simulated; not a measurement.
{"formula": "AgAuSe4", "space_group": "P2/c", "property": "phonon spectrum", "method": {"name": "harmonic phonons by finite displacements in r²SCAN", "program": "The DFT code for the forces and phonopy 4.13 for the interpolation, with our own scripts for the force constants and sums", "known_error": "In our tests of r²SCAN on insulators without moments, the highest optical frequency at Γ, without any longitudinal shift, was typically 1.3% from the measured one (91 crystals) and the entropy at 298 K 1.2% (62), with nine in ten within about 6 and 4%, but one soft polar mode was 30% too low."}, "notes": ["The force constants are from frozen waves at 8 distinct wavevectors, on a superlattice that is at least 8 Å across.", "On a superlattice under 10 Å across the displacements may be off by 5% or more, since it has few of the long waves on which they rest.", "The sums over the modes are given whether or not the crystal survives to each temperature, and leave out anharmonicity and thermal expansion.", "An instability between the calculated wavevectors could be missed, as could a weak one to a uniform strain.", "The Debye temperature is that of a Debye spectrum with the same mean frequency, and can lie far from the usual one, which rests on the sound waves.", "The dispersion's lines are in the reciprocal axes of the conventional cell, and run from Γ up to the wave that doubles the primitive cell. A point with * is interpolated, which is least sure for the lowest branches, and can make a real mode imaginary. On a superlattice under 10 Å across, a low mode with * can be off by half or more, as one was in our test of HfVGe. Without the LO–TO splitting, its longitudinal modes may be too low at ζ = 0, and any interpolated point is less sure.", "Wavevectors q are in the reciprocal axes of the conventional cell.", "The values leave out spin–orbit coupling.", "The remaining notes are on the crystal's structure and ground state.", "r²SCAN puts Cu's and Ag's filled d levels too high, so such a compound's gap is typically 0.6 to 1.1 eV too narrow, and can close."], "caution": "Some of these results are doubtful; see the notes after them.", "values": {"has_imaginary_modes": false, "highest_frequency_cm-1": 250, "optical_frequencies_at_gamma_cm-1": [45, 51, 54, 54, 55, 59, 63, 75, 77, 82, 87, 91, 100, 108, 110, 128, 131, 139, 154, 160, 166, 171, 172, 178, 191, 199, 208, 214, 222, 231, 241, 243, 245], "frequencies_at_zone_boundary_cm-1": {"q = (0, 1/2, 0)": [30, 42, 45, 47, 47, 51, 54, 59, 60, 62, 75, 75, 79, 88, 101, 103, 111, 115, 128, 131, 140, 154, 157, 166, 170, 174, 180, 194, 204, 205, 215, 221, 233, 236, 243, 250], "q = (1/2, 0, 0)": [30, 32, 37, 46, 47, 51, 57, 60, 61, 63, 70, 76, 79, 89, 94, 103, 104, 116, 123, 130, 139, 151, 154, 160, 170, 172, 186, 192, 204, 205, 214, 222, 233, 240, 242, 244], "q = (0, 0, 1/2)": [32, 32, 38, 38, 50, 50, 59, 59, 60, 60, 72, 72, 85, 85, 94, 94, 118, 118, 121, 121, 146, 146, 156, 156, 171, 171, 186, 186, 205, 205, 218, 218, 238, 238, 242, 242], "q = (1/2, 0, 1/2)": [33, 33, 38, 38, 49, 49, 54, 54, 58, 58, 72, 72, 89, 89, 93, 93, 113, 113, 126, 126, 150, 150, 162, 162, 169, 169, 185, 185, 205, 205, 218, 218, 239, 239, 241, 241], "q = (1/2, 1/2, 0)": [36, 43, 49, 49, 49, 50, 54, 62, 67, 68, 69, 72, 80, 88, 91, 107, 111, 112, 126, 134, 137, 152, 154, 162, 171, 172, 186, 187, 199, 207, 213, 224, 233, 237, 244, 245], "q = (1/2, 1/2, 1/2)": [38, 38, 42, 42, 48, 48, 53, 53, 65, 65, 76, 76, 86, 86, 93, 93, 119, 119, 128, 128, 148, 148, 161, 161, 169, 169, 186, 186, 204, 204, 221, 221, 239, 239, 244, 244], "q = (0, 1/2, 1/2)": [43, 43, 44, 44, 48, 48, 57, 57, 62, 62, 77, 77, 86, 86, 96, 96, 120, 120, 124, 124, 145, 145, 158, 158, 172, 172, 187, 187, 204, 204, 219, 219, 237, 237, 245, 245]}, "dispersion_cm-1": {"(ζ, 0, 0)": {"ζ = 0": [0, 0, 0, 45, 51, 54, 54, 55, 59, 63, 75, 77, 82, 87, 91, 100, 108, 110, 128, 131, 139, 154, 160, 166, 171, 172, 178, 191, 199, 208, 213, 222, 231, 241, 243, 245], "ζ = 1/4*": [16, 20, 36, 45, 47, 54, 54, 55, 59, 63, 72, 77, 86, 88, 89, 101, 106, 113, 126, 130, 144, 146, 161, 161, 171, 172, 182, 191, 201, 207, 213, 222, 232, 242, 242, 244], "ζ = 1/2": [30, 32, 37, 46, 47, 51, 57, 60, 61, 63, 70, 76, 79, 89, 94, 103, 104, 116, 123, 130, 139, 151, 154, 160, 170, 172, 186, 192, 204, 205, 214, 222, 233, 240, 242, 244]}, "(0, ζ, 0)": {"ζ = 0": [0, 0, 0, 45, 51, 54, 54, 55, 59, 63, 75, 77, 82, 87, 91, 100, 108, 110, 128, 131, 139, 154, 160, 166, 171, 172, 178, 191, 199, 208, 213, 222, 231, 241, 243, 245], "ζ = 1/4*": [22, 29, 37, 48, 50, 52, 54, 55, 61, 63, 75, 76, 81, 88, 93, 101, 112, 112, 125, 129, 140, 155, 158, 167, 169, 173, 180, 193, 201, 206, 214, 221, 232, 238, 244, 248], "ζ = 1/2": [30, 42, 45, 47, 47, 51, 54, 59, 60, 62, 75, 75, 79, 88, 101, 103, 111, 115, 128, 131, 140, 154, 157, 166, 170, 174, 180, 194, 204, 205, 215, 221, 233, 236, 243, 250]}, "(0, 0, ζ)": {"ζ = 0": [0, 0, 0, 45, 51, 54, 54, 55, 59, 63, 75, 77, 82, 87, 91, 100, 108, 110, 128, 131, 139, 154, 160, 166, 171, 172, 178, 191, 199, 208, 213, 222, 231, 241, 243, 245], "ζ = 1/4*": [16, 20, 33, 45, 47, 53, 54, 57, 58, 65, 69, 79, 80, 90, 90, 100, 112, 114, 125, 126, 145, 148, 158, 161, 171, 172, 181, 190, 201, 208, 215, 221, 233, 241, 243, 243], "ζ = 1/2": [32, 32, 38, 38, 50, 50, 59, 59, 60, 60, 72, 72, 85, 85, 94, 94, 118, 118, 121, 121, 146, 146, 156, 156, 171, 171, 186, 186, 205, 205, 218, 218, 238, 238, 242, 242]}}, "density_of_states": {"bin_width_cm-1": 20, "percent_of_modes": [0, 5, 17, 11, 9, 7, 6, 8, 9, 6, 9, 7, 6]}, "mean_frequency_cm-1": 128, "mean_frequency_by_element_cm-1": {"Ag": 72, "Au": 106, "Se": 148}, "debye_temperature_of_the_mean_frequency_K": 246, "widest_gap_cm-1": 7, "branch_groups": [{"branches": 32, "range_cm-1": [0, 224], "kinetic_energy_percent": {"Se": 63, "Ag": 19, "Au": 19}}, {"branches": 4, "range_cm-1": [231, 250], "kinetic_energy_percent": {"Se": 99}}], "zero_point_energy_meV_per_atom": 23.8, "vibrational_free_energy_meV_per_atom": {"50 K": 22, "100 K": 16, "200 K": -11, "298 K": -49, "600 K": -209, "1000 K": -482}, "vibrational_entropy_J_per_K_mol_atoms": {"50 K": 7.5, "100 K": 17.8, "200 K": 32.4, "298 K": 41.8, "600 K": 58.8, "1000 K": 71.5}, "isochoric_heat_capacity_J_per_K_mol_atoms": {"50 K": 11.1, "100 K": 18.5, "200 K": 22.9, "298 K": 24.0, "600 K": 24.7, "1000 K": 24.9}, "isochoric_specific_heat_at_298_K_J_per_g_K": 0.232, "mean_on_site_force_constant_N_per_m": {"Ag": 44, "Au": 182, "Se": 121}, "rms_displacement_along_one_axis_at_298_K_Å": {"Ag": 0.155, "Au": 0.105, "Se": 0.114}, "rms_displacement_along_one_axis_at_0_K_Å": {"Ag": 0.052, "Au": 0.035, "Se": 0.045}, "rms_displacement_by_axis_at_298_K_Å": {"Ag": {"a": 0.15, "b": 0.177, "c": 0.16}, "Au": {"a": 0.098, "b": 0.118, "c": 0.095}, "Se": {"a": 0.108, "b": 0.126, "c": 0.106}}}, "structure": {"cell": {"a": 8.391, "b": 4.38, "c": 9.257, "beta": 122.29}, "sites": [["Ag", "2e", 0, 0.0057, 0.25], ["Au", "2b", 0.5, 0.5, 0], ["Se", "4g", 0.2126, 0.4435, 0.2058], ["Se", "4g", 0.3013, 0.1362, 0.0477]], "relaxed_in": "r²SCAN", "starting_structure": "a calculated one from the Open Quantum Materials Database"}, "ground_state": {"method": "r²SCAN", "program": "dft", "energy_above_hull_meV_per_atom": 5, "magnetic_order": "none"}, "notes_on_the_results": {"notes": ["With so small a gap the electrons are smeared by 0.15 eV, as a metal's are, which can put some of them across it.", "The band gap in r²SCAN is too small for Born charges, so the LO–TO splitting is left out near Γ, and the top of each band of modes may be too low. So may the highest frequency, and any gap between the bands may be too wide or not be real.", "The zone's boundary is listed only where a wave doubles the cell. The softest mode there has 48% of its kinetic energy on Se, 31% on Au and 20% on Ag.", "The remaining notes are on the crystal's structure and ground state.", "The crystal lies 5 meV per atom above another structure of this formula, one built by analogy with a form of CuAuSe₄, in space group P2_1/m."]}, "run_times": {"this_property": ["r²SCAN single point, 92 runs: from 12 s (12 atoms, 256 k-points) to 2.9 min (24 atoms, 128 k-points) on 16 vCPUs, summing to 2.2 h.", "phonopy, phonon spectrum and thermal properties from given force constants (12 atoms): 2 s on 4 vCPUs (AMD EPYC).", "phonopy, phonon density of states from given force constants (12 atoms): 2 s on 4 vCPUs (AMD EPYC).", "phonopy, phonon dispersion from given force constants (12 atoms): 2 s on 4 vCPUs (AMD EPYC).", "Together these used 34 vCPU-hours."]}}